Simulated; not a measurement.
{"formula": "ScCoSi2", "space_group": "Pnma", "property": "optical response and colour of a metal", "method": {"name": "r²SCAN", "program": "dft", "known_error": "In our tests on 21 metals, its reflectance near 633 nm missed the measured one by 4 percentage points in the median, but by 19 to 28 in copper, TiN and AuAl₂, and in an earlier test by 38 in VN."}, "notes": ["The spectrum is that of independent particles, without local fields or spin–orbit coupling. The free electrons' damping isn't calculated, but taken as 0.1 eV. The transitions between bands are smeared by 0.1 eV, and their lifetimes, which would smooth peaks and dips, are left out.", "A reflectance is a flat surface's at normal incidence, and the colour is that of its mirror reflection in daylight. They and ε are means over polarisations. The film is free-standing and has that mean ε, and the sunlight is AM1.5G. The sphere is far smaller than the wavelength, and a value for a range is a mean over photon energy.", "The lowest plasmon is taken as the first energy at which ε₁ rises through zero with an ε₂ under 2, or under 5 if that zero is sharp. The strongest peak of energy loss can lie far higher. Over 8 eV ε₁ often grazes zero, so the plasmon can be many eV wide, and another zero could have counted. Its energy hasn't been tested against measurement.", "The remaining notes are on the crystal's structure and ground state.", "r²SCAN puts the magnetic metals Cr, Fe and Co too low in energy beside many of their compounds, so one that has been made can seem unstable, most of all where that element is among its competing phases."], "structure": {"cell": {"a": 6.071, "b": 3.928, "c": 9.276}, "sites": [["Sc", "4c", 0.235, 0.25, 0.1747], ["Co", "4c", 0.0794, 0.25, 0.9017], ["Si", "4c", 0.2497, 0.25, 0.4663], ["Si", "4c", 0.4479, 0.25, 0.8408]], "relaxed_in": "r²SCAN", "starting_structure": "a calculated one from the Alexandria database"}, "values": {"unscreened_plasma_energy_of_free_electrons_eV": 2.3, "least_unscreened_plasma_energy_over_polarisations_eV": 1.18, "polarisation_of_plasmon_and_onset": "along b", "lowest_plasmon_eV": 18.69, "interband_onset_eV": null, "reflectance_percent": {"450 nm": 51, "550 nm": 55, "633 nm": 54, "650 nm": 54}, "permittivity_at_633_nm": {"ε1": 13, "ε2": 28}, "interband_ε2": {"0.5 eV": 25, "0.75 eV": 22, "1 eV": 21, "1.25 eV": 16, "1.5 eV": 20, "2 eV": 28, "3 eV": 17, "5 eV": 13}, "colour_CIELAB": {"L*": 79, "a*": -1, "b*": 3, "C*": 3}, "sunlight_absorbed_by_an_opaque_piece_percent": 48, "daylight_through_a_10_nm_film_percent": 17, "width_of_hyperbolic_range_eV": 0.0, "absorption_of_a_small_sphere_in_water_um2_per_um3": {"400 to 700 nm": 11, "700 to 1350 nm": 3.3}, "mean_interband_ε2_from_800_to_2500_nm": 20}, "ground_state": {"method": "r²SCAN", "program": "dft", "energy_above_hull_meV_per_atom": 49, "magnetic_order": "none"}, "notes_on_the_results": {"notes": ["The free electrons' plasma energy is 2.30 eV (2.1 along a, 3.2 along b and 1.2 along c). The plasmon is given for light polarised along b, where the crystal conducts best. That polarisation's ε₁ first rises through zero at 0.63 eV, but with an ε₂ of 39 that is too damped to count as a plasmon. The lowest zero that is sharp, or has little loss, is the plasmon at 18.69 eV.", "Up to 8 eV, the mean ε₂ of the transitions between bands has a local peak of 28 at 2.0 eV. For light polarised along b, the ε₂ of the transitions between bands is already over 1 at 0.3 eV, the lowest energy that is looked at, so no onset is given. A clear window, in which it stays under 1 just above the plasmon, is looked for only where the plasmon lies under 5 eV.", "At 633 nm, depending on the polarisation, it reflects 59% along a, 50% along b and 54% along c, a contrast of 10 points by the unrounded values.", "The absorption of a small sphere of it in water has no strong, clear peak between 0.5 and 5 eV, but rises to 38 μm² per μm³ by 5 eV. The sphere's plasmon needs ε₁ near −3.5 and a small ε₂.", "From 2.71 eV to 3.21 eV, ε₁ is negative for one polarisation and positive for another, and that is the widest of several such stretches. But to count as hyperbolic it has to be larger in size than ε₂ in both, and no such range is 0.05 eV wide. Within that stretch it comes nearest at 2.84 eV, where ε is 6.0 + 22i along a, −0.74 + 18i along b and 1.6 + 17i along c.", "The remaining notes are on the crystal's structure and ground state.", "The crystal lies 49 meV per atom above another structure of this formula, one from our own calculations in space group P6_3/mmc."]}, "run_times": {"this_property": ["r²SCAN single point with independent-particle optics (16 atoms, 288 k-points, 144-point k-mesh for the optics, 183 bands, k·p interpolation between the k-points): 2.6 min on 4 vCPUs (Intel Xeon)."]}}